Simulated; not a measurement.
{"formula": "H14SiC4N2F6", "space_group": "P-1", "property": "dielectric response", "method": {"name": "r²SCAN perturbation theory for the field, and r²SCAN+rVV10 finite displacements for the vibrations, at 0 K", "program": "dft"}, "notes": ["Harmonic stretches of bonds to H lie several per cent above the real ones.", "Any group that turns in the real crystal, and would add to the static permittivity, is held here in one orientation.", "The indices and the reflectance, at normal incidence, hold well below the gap and above the vibrations, and the polarisability is by Clausius and Mossotti's relation. A single permittivity is a mean over directions, and the single index and the reflectance follow from the mean electronic permittivity. The principal indices are listed lowest first, and the birefringence is their spread.", "Tensors have x along a and y in the plane of a and b, and a Born tensor is that of the atom at its site's listed position, with a row for each direction of the field. An element's sites are numbered in the structure's order.", "The listed frequencies are harmonic, at Γ and transverse, with each degenerate set given once. Stability away from Γ wasn't calculated.", "The remaining notes are on the crystal's structure and ground state.", "In a crystal of molecules, the gap in r²SCAN+rVV10 was typically 35 to 45% narrower than by G₀W₀ in our tests."], "structure": {"cell": {"a": 5.581, "b": 5.689, "c": 7.637, "alpha": 86.73, "beta": 82.79, "gamma": 62.13}, "sites": [["N", "2i", 0.2962, 0.3502, 0.1797], ["H", "2i", 0.1101, 0.3731, 0.1537], ["H", "2i", 0.151, 0.6667, 0.4628], ["H", "2i", 0.2205, 0.4181, 0.6254], ["H", "2i", 0.3029, 0.5266, 0.1542], ["H", "2i", 0.3298, 0.0821, 0.3834], ["H", "2i", 0.4422, 0.2093, 0.0946], ["H", "2i", 0.4447, 0.778, 0.6246], ["Si", "1a", 0, 0, 0], ["C", "2i", 0.1463, 0.4786, 0.4961], ["C", "2i", 0.3457, 0.266, 0.3653], ["F", "2i", 0.1518, 0.7187, 0.8749], ["F", "2i", 0.1781, 0.1285, 0.8715], ["F", "2i", 0.2589, 0.86, 0.1306]], "relaxed_in": "r²SCAN+rVV10", "starting_structure": "a measured one from the Crystallography Open Database"}, "values": {"static_permittivity": 4.01, "electronic_permittivity": 2.15, "ionic_permittivity": 1.86, "refractive_index": 1.47, "principal_refractive_indices": [1.456, 1.458, 1.481], "birefringence": 0.025, "reflectance_below_the_gap": 0.036, "electronic_polarisability_Å3_per_formula_unit": 14.0, "static_permittivity_tensor": [[3.89, 0.12, -0.01], [0.12, 4.21, -0.2], [-0.01, -0.2, 3.93]], "electronic_permittivity_tensor": [[2.14, -0.02, -0.03], [-0.02, 2.14, 0.02], [-0.03, 0.02, 2.16]], "born_charges_e": [{"site": "N", "mean": -0.55, "tensor": [[-0.51, 0.03, 0.01], [-0.06, -0.55, -0.03], [-0.03, 0.04, -0.59]]}, {"site": "H1", "mean": 0.47, "tensor": [[0.76, 0.1, 0.12], [0.12, 0.34, 0.06], [0.18, 0.07, 0.31]]}, {"site": "H2", "mean": -0.02, "tensor": [[-0.02, -0.11, 0.07], [-0.06, -0.14, 0.02], [0.06, -0.01, 0.09]]}, {"site": "H3", "mean": 0.05, "tensor": [[0.03, 0.06, -0.06], [0.05, 0.11, 0.02], [-0.02, 0.02, 0]]}, {"site": "H4", "mean": 0.47, "tensor": [[0.34, 0.13, -0.06], [0.16, 0.78, -0.11], [-0.1, -0.19, 0.29]]}, {"site": "H5", "mean": 0.02, "tensor": [[0.07, -0.05, 0.04], [-0.12, -0.04, 0.01], [0.04, 0.04, 0.03]]}, {"site": "H6", "mean": 0.43, "tensor": [[0.49, -0.12, -0.1], [-0.1, 0.43, 0.09], [-0.11, 0.15, 0.37]]}, {"site": "H7", "mean": 0.03, "tensor": [[-0.03, 0.06, -0.01], [0.09, 0.09, 0], [-0.06, 0.01, 0.03]]}, {"site": "Si", "mean": 3.42, "tensor": [[3.38, 0.16, 0.01], [-0.19, 3.51, -0.01], [-0.07, 0.08, 3.37]]}, {"site": "C1", "mean": 0.05, "tensor": [[0.11, 0.05, -0.03], [0.03, 0.07, -0.04], [-0.03, -0.08, -0.05]]}, {"site": "C2", "mean": 0.39, "tensor": [[0.14, -0.04, 0], [-0.01, 0.29, -0.01], [0.07, -0.08, 0.74]]}, {"site": "F1", "mean": -1.03, "tensor": [[-1.02, -0.14, -0.04], [-0.04, -1.09, -0.27], [-0.08, -0.29, -0.96]]}, {"site": "F2", "mean": -0.98, "tensor": [[-1.03, -0.07, 0.23], [-0.04, -0.94, 0.12], [0.23, 0.11, -0.96]]}, {"site": "F3", "mean": -1.04, "tensor": [[-1.03, 0.01, -0.16], [0.07, -1.12, 0.15], [-0.13, 0.18, -0.97]]}], "infrared_active_frequencies_cm-1": [97, 103, 127, 192, 231, 257, 272, 278, 298, 374, 440, 465, 472, 479, 696, 708, 741, 755, 892, 924, 1043, 1080, 1105, 1282, 1335, 1375, 1401, 1465, 1490, 1536, 1639, 1666, 3009, 3072, 3085, 3138, 3292, 3329, 3435], "permittivity_that_each_adds": [0.1, 0.17, 0.35, 0.42, 0.19, 0.0, 0.1, 0.01, 0.02, 0.02, 0.04, 0.02, 0.05, 0.02, 0.09, 0.1, 0.06, 0.03, 0.01, 0.0, 0.0, 0.0, 0.0, 0.0, 0.0, 0.0, 0.0, 0.0, 0.0, 0.01, 0.0, 0.01, 0.0, 0.0, 0.0, 0.0, 0.01, 0.01, 0.01], "other_optical_frequencies_cm-1": [57, 76, 116, 132, 179, 191, 234, 326, 382, 397, 407, 411, 466, 480, 511, 647, 802, 899, 977, 1007, 1092, 1176, 1214, 1347, 1362, 1408, 1418, 1453, 1498, 1528, 1639, 1666, 2994, 3062, 3082, 3136, 3292, 3323, 3438], "highest_polar_longitudinal_frequency_cm-1": 3449}, "ground_state": {"method": "r²SCAN+rVV10", "program": "dft", "energy_above_hull_meV_per_atom": 48, "magnetic_order": "none"}, "notes_on_the_results": {"notes": ["Of the 1.86 that the ions add to the mean permittivity, 0.42 comes from the vibration at 192 cm⁻¹ (kinetic energy 44% N, 22% F, 19% H and 11% C), 0.35 from that at 127 cm⁻¹ (39% C, 28% F, 13% N and 11% H) and 0.19 from that at 231 cm⁻¹ (40% N, 37% F and 18% H). The lowest vibration that adds 0.1 or more is at 97 cm⁻¹ (60% C, 18% H and 16% F), and adds 0.10. The polar vibrations' mean frequency, weighted by what each adds and taken over inverse squares, is 167 cm⁻¹.", "The lowest optical vibration's kinetic energy is 93% F, and the highest one's 93% H.", "The structure's symmetry forbids piezoelectricity.", "The remaining notes are on the crystal's structure and ground state.", "Its volume ends 8% smaller than in the measured structure from which it began. The calculation leaves out thermal and zero-point expansion."], "on_the_method": {"known_error": "In our tests against measurements, in r²SCAN, electronic permittivities of main-group and closed-shell compounds were typically 4% too high (65 crystals), and static ones under 20 were 4% off (85, mostly measured at room temperature), but no tested crystal was molecular or hydrogen-bonded."}}, "run_times": {"this_property": ["r²SCAN+rVV10 finite-difference Γ-point phonons with their ground state (27 atoms, 48 k-points): 13 min on 16 vCPUs (Intel Xeon).", "r²SCAN DFPT permittivity and Born charges with their ground state (27 atoms, 48 k-points, further k-points of its own for the field's response): 9 s on 16 vCPUs (AMD EPYC).", "Together these used 3.6 vCPU-hours."]}}